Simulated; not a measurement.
{"property": "XPS core-level shifts at a defect", "host": "monoclinic HfO₂", "formula": "HfO2", "space_group": "P2_1/c", "defect": "S on a site of O next to an interstitial F", "symbol": "S_O–F_i(-1)", "charge": -1, "series": ["Core-level shifts of F in monoclinic HfO₂", "Core-level shifts of S in monoclinic HfO₂", "Core-level shifts of the host's atoms around a guest on a site of O next to an interstitial F in monoclinic HfO₂"], "method": "Every value is calculated by DFT, and not measured, in the plane-wave PAW program VASP 6.6.1. The cell has 144 sites, on a lattice from r²SCAN in our DFT code, with one mean-value k-point, a cutoff of 410 eV and the PAW files F, Hf_sv_GW, O and S_GW. The start is the lowest state of this charge in an earlier search of many sites, shapes and spins, in r²SCAN and HSE06. Its relaxation is in the meta-GGA r²SCAN, as a closed shell. That state's bonds, charges and core levels are used to choose at most three atoms, within 5.5 Å of the defect. On that structure, r²SCAN, the screened hybrid HSE06 and the GGA PBEsol give each one's binding energy as the difference of two total energies (ΔSCF), without and with a whole core hole. Its electron leaves the cell, the valence electrons relax, and the atoms and the other core electrons are held. The hole has no spin, and there is no spin–orbit coupling. Such an energy holds a constant of the PAW file, so only its shift is given, from a reference in the same supercell. Our own code aligns each cell with the perfect one by its far atoms' core levels, and takes out the potential of a charged defect's images, as Kumagai and Oba's point charges (Phys. Rev. B 89, 195205) in the crystal's calculated static permittivity. Bader charges are from critic2, with the smooth valence density summed in the whole density's basins, so they can differ from all-electron ones. The warm-ups start from neutral atoms' density, which in a charged cell draws a harmless warning from VASP's mixer (BRMIX).", "definitions": "A positive shift is to a higher binding energy. It's that between two peaks of one sample, with one Fermi level, in the limit of few defects. A defect that moves the Fermi level also moves all the peaks together, which isn't counted. A charged defect's own potential is counted, with no screening by free carriers or by a nearby defect of the other sign. The initial-state part is from the Kohn–Sham core level in the ground state, and the screening part is the rest, which is negative where the electrons screen the hole better than at the reference. The final state is the one that an SCF with a closed shell reached, and there are no satellites, widths or intensities. Few atoms lie beside a dilute defect, so a shift doesn't show that its peak could be seen. A small v is a vacancy.", "lab_check": "This method missed its lab check, whose mark was a mean miss of 25%. On 36 shifts of a host's atom with one or two known bonds changed, r²SCAN's mean miss was 0.63 eV, or 56% of the measured shifts' mean size (59% in HSE06 and 52% in PBEsol). Of the 34 that were measured at 0.3 eV or more, it gave 33 the right sign and 1 almost no shift, but it gave the smaller shift of Si–H in silicon the wrong sign. All are lines of O, C, Si, Ge or As, so no metal's line was checked, and none was measured at a lone defect in a bulk crystal. They are of the same bond at a surface, at an interface or in a film, where its strain, screening and charge differ. Our shift was too large in 13 of the 14 where our defect was charged (mostly O–H), and too small in 15 of the 22 where it was neutral. On 6 shifts between two forms of a guest, mostly in heavily doped or implanted samples, r²SCAN's mean miss was 2.55 eV (89%), with every sign right. Most of that miss is from two shifts in SiO₂ between forms of opposite charge, which it made about 2.5 times too large.", "known_error": "In our tests in r²SCAN, a cell about twice as large moved 35 shifts at 16 charged defects by a mean 0.02 eV (1.5% of their mean size) and at most 0.08, and 12 shifts at 6 neutral ones by a mean 0.04 eV (6%) and at most 0.15, at a deep defect in silicon. A cutoff of 600 eV with harder PAW files for the light elements moved 20 shifts by a mean 0.01 eV (0.7%). Like atoms' core levels in the perfect cells differ by up to 0.04 eV, and mostly by under 0.01, so a shift of under 0.1 eV means little. Searching 61 defects again, with three times the random moves, found a lower state at 7 of their 183 stable charges (4%).", "notes": ["A list of an atom's neighbours stops at twelve or fourteen, and may skip mere contacts, so more atoms can lie within its range of lengths.", "In our tests on a few gas molecules, the frozen core of this PAW file for S made S 2p shifts about 6% larger than all-electron ΔSCF's in PySCF.", "In our tests on a few gas molecules, this PAW file for Hf, with its frozen core, made Hf 4f shifts from the HfO₂ molecule's line about 0.3 eV (19%) larger than all-electron ΔSCF's in PySCF."], "lines": [{"line": "F 1s", "atom": "F1", "which": "the defect's own F", "neighbours_in_r²SCAN": "3 Hf at 2.14 to 2.55 Å, 5 O at 2.26 to 2.58 Å and 1 S at 2.61 Å", "Bader_charge_in_r²SCAN_e": -0.8, "against": "the line of F_O(+1) in the same crystal", "shift_eV": {"r²SCAN": -2.24, "HSE06": -2.28, "PBEsol": -2.13}, "agreement_between_methods": "The three methods agree on the sign. They span 0.15 eV, or 7% of their mean size.", "parts_in_r²SCAN_eV": {"initial_state": -1.99, "screening": -0.25}, "alignment_and_images_included_in_r²SCAN_eV": -0.24, "reference_sites_in_r²SCAN": [{"neighbours": "3 Hf at 2.15 to 2.28 Å and 6 O at 2.48 to 2.77 Å", "Bader_charge_e": -0.79}]}, {"line": "S 2p", "atom": "S2", "which": "the defect's own S", "neighbours_in_r²SCAN": "4 Hf at 2.41 to 2.73 Å, 1 F at 2.61 Å and 9 O at 2.61 to 3.06 Å", "Bader_charge_in_r²SCAN_e": -1.1, "against": "the line of S_O(0) in the same crystal", "shift_eV": {"r²SCAN": -0.32, "HSE06": -0.32, "PBEsol": -0.29}, "agreement_between_methods": "The three methods agree on the sign. They span 0.03 eV, or 10% of their mean size.", "parts_in_r²SCAN_eV": {"initial_state": -0.27, "screening": -0.05}, "alignment_and_images_included_in_r²SCAN_eV": -0.13, "reference_sites_in_r²SCAN": [{"neighbours": "5 Hf at 2.37 to 3.18 Å and 8 O at 2.68 to 3.00 Å", "Bader_charge_e": -1.11}]}, {"line": "Hf 4f", "atom": "Hf4", "which": "the Hf whose bonds the defect changes most, or one of several such, which is on or near a site of its own, 2.1 Å from the nearest part of the defect", "neighbours_in_r²SCAN": "6 O at 2.04 to 2.38 Å, 1 F at 2.14 Å and 1 S at 2.41 Å", "Bader_charge_in_r²SCAN_e": 2.57, "against": "the line of Hf in the perfect crystal", "shift_eV": {"r²SCAN": -0.51, "HSE06": -0.53, "PBEsol": -0.5}, "agreement_between_methods": "The three methods agree on the sign. They span 0.03 eV, or 6% of their mean size.", "parts_in_r²SCAN_eV": {"initial_state": -0.34, "screening": -0.17}, "alignment_and_images_included_in_r²SCAN_eV": -0.05, "reference_sites_in_r²SCAN": [{"neighbours": "7 O at 2.04 to 2.25 Å", "Bader_charge_e": 2.65}]}], "structure_in_r²SCAN": {"shape": "One F lies between the sites, with 3 Hf at 2.14 to 2.55 Å, 5 O at 2.26 to 2.58 Å and 1 S at 2.61 Å. One S lies between the sites, with 4 Hf at 2.41 to 2.73 Å, 1 F at 2.61 Å and 7 O at 2.61 to 2.94 Å. A 3-fold site of O is empty, 1.64 Å from the F and 1.05 Å from the S. Those two atoms are 2.61 Å apart. The empty site of O is of kind 2 of 2, which has 3 Hf at 2.04 to 2.14 Å in the perfect crystal.", "largest_force_eV_per_Å": 0.03, "triplet_above_the_closed_shell_at_this_structure_and_k_point_eV": 3.86, "nearest_and_most_shifted_atoms": {"columns": "atom, x, y and z (Å from the defect's middle), Bader charge (e), and initial-state shift (eV; F 1s, Hf 4f, O 1s and S 2p) from its own site in the perfect crystal, or for one of the defect's own atoms from its reference", "rows": ["F1 0.124 1.074 -0.907 -0.80 -1.99", "S2 -0.243 -0.822 0.854 -1.10 -0.27", "Hf3 -0.584 -0.866 -1.829 +2.63 +0.18", "Hf4 -1.100 1.432 0.807 +2.57 -0.34", "O5 0.759 0.262 -2.914 -1.26 -0.49", "Hf6 2.044 -1.429 0.376 +2.55 -0.18", "O7 0.655 2.415 1.127 -1.28 -0.11", "O8 1.126 -1.966 -1.484 -1.30 -0.09", "O9 1.159 3.264 -1.607 -1.29 -0.21", "O10 -2.249 0.217 -0.892 -1.35 -0.39", "Hf11 2.182 1.629 -2.298 +2.67 +0.13", "O12 -1.776 2.804 -0.646 -1.34 -0.16", "O13 0.930 -3.157 0.943 -1.29 -0.40", "O14 -0.470 0.895 2.917 -1.29 -0.42", "Hf15 -1.441 -0.874 3.306 +2.62 -0.12", "O16 -1.748 -2.531 -0.703 -1.35 -0.33", "O17 -2.205 -2.414 1.978 -1.35 -0.34", "O18 -2.712 0.204 1.758 -1.35 -0.39"]}, "references": {"F_O(+1)": "One F lies on a 3-fold site of O, with 3 Hf at 2.15 to 2.28 Å and 6 O at 2.48 to 2.77 Å. The site of O that holds F is of kind 2 of 2, which has 3 Hf at 2.04 to 2.14 Å in the perfect crystal.", "S_O(0)": "One S lies 0.70 Å from a 3-fold site of O, with 4 Hf at 2.37 to 3.05 Å and 8 O at 2.68 to 3.00 Å. The site of O that holds S is of kind 2 of 2, which has 3 Hf at 2.04 to 2.14 Å in the perfect crystal."}, "primitive_cell_Å": ["5.1136 0.0000 -0.0068", "0.0000 5.1816 0.0000", "-0.8647 0.0000 5.2237"], "supercell_matrix": [[-1, 2, -1], [1, 2, 1], [2, -1, -1]], "nearest_image_Å": 12.4}, "run_times": ["r²SCAN relaxation in VASP, with core levels and a triplet's single point, 2 runs (144 to 145 atoms): 564 to 984 s each on 16 vCPUs (AMD EPYC).", "r²SCAN relaxation of the perfect cell in VASP, with core levels and Bader charges (144 atoms): 341 s on 16 vCPUs (AMD EPYC).", "r²SCAN relaxation in VASP, with core levels, a triplet's single point and Bader charges (144 atoms): 707 s on 16 vCPUs (AMD EPYC).", "r²SCAN single point in VASP, and its Bader charges in critic2, 4 runs (144 to 145 atoms): 274 to 426 s each on 16 vCPUs (AMD EPYC).", "r²SCAN single points without a core hole and with each, in VASP, from a semilocal warm-up, 5 runs (144 to 145 atoms): 305 to 891 s each on 16 vCPUs (AMD EPYC, Intel Xeon).", "HSE06 single point without a core hole, in VASP, from a semilocal warm-up, 4 runs (144 to 145 atoms): 1,096 to 1,950 s each on 16 vCPUs (AMD EPYC, Intel Xeon).", "HSE06 single point with a core hole, in VASP, from a semilocal warm-up, 8 runs (144 to 145 atoms): 1,254 to 1,791 s each on 16 vCPUs (AMD EPYC, Intel Xeon).", "PBEsol single points without a core hole and with each, in VASP, from a semilocal warm-up, 5 runs (144 to 145 atoms): 185 to 596 s each on 16 vCPUs (AMD EPYC).", "PBEsol single point without a core hole, in VASP, from a semilocal warm-up (144 atoms): 222 s on 16 vCPUs (AMD EPYC)."]}